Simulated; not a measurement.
{"formula": "NiFe5O8", "space_group": "C2/m", "property": "refractive index and optical absorption", "method": {"name": "r²SCAN+U by independent particles, moved to HSE06's gap, without excitons, local fields, phonons or spin–orbit coupling", "program": "dft", "known_error": "We have no test on magnets, and in our tests on 54 other crystals with direct gaps over 1.2 eV, it missed the refractive index measured below the gap by 3% on average."}, "notes": ["Those differ slightly, which adds to the error of any difference between the runs, and can by itself fail a check.", "In a magnet one shift for all transitions is crude, and those within an ion's own shell, which colour many such crystals, are missing.", "HSE06 can hold up moments and open a false gap in a compound that is really a metal, as many with one d electron or a mixed valence are.", "The onsets share the error of HSE06's gap. In our tests on 44 magnetic insulators of 3d metals, HSE06 missed the measured gap, mostly an edge of absorption, by 0.7 eV on average, and was usually too wide.", "Coordinates of k are in the reciprocal axes of the conventional cell.", "The remaining notes are on the crystal's structure and ground state.", "In our tests on oxides, the gap in r²SCAN with a U missed measured ones by 0.5 eV on average, and was about as often too wide as too narrow.", "r²SCAN+U can choose the wrong magnetic order, or give one to a crystal that really has none.", "With a U, an order of the d orbitals can distort a crystal far more than it really does."], "caution": "Some of these results are doubtful; see the notes after them.", "values": {"refractive_index_at_long_wavelengths": 2.39, "electronic_permittivity": 5.71, "refractive_index_at_589_nm": 2.46, "refractive_index_at_589_nm_by_polarisation": {"at 19° from a": 2.29, "at 54° from c": 2.53, "along b": 2.54}, "birefringence_at_long_wavelengths": 0.128, "birefringence_at_589_nm": 0.251, "abbe_number": null, "onset_of_direct_absorption_at_1_per_μm_eV": 1.35, "onset_above_band_gap_eV": 0.56, "onset_of_direct_absorption_at_10_per_μm_eV": 1.51, "direct_absorption_at_589_nm_per_μm": 0.7, "efficiency_of_an_ideal_solar_cell_0.5_μm_thick_by_direct_absorption_percent": 14.4}, "structure": {"cell": {"a": 10.283, "b": 5.962, "c": 5.895, "beta": 124.98}, "sites": [["Ni", "2a", 0, 0, 0], ["Fe", "2c", 0, 0, 0.5], ["Fe", "4f", 0.25, 0.25, 0.5], ["Fe", "4i", 0.38, 0, 0.1292], ["O", "4i", 0.2468, 0, 0.2603], ["O", "4i", 0.2522, 0, 0.7374], ["O", "8j", 0.0107, 0.244, 0.2602]], "relaxed_in": "r²SCAN+U (U = 2.4 eV on Ni and 2.5 eV on Fe)", "starting_structure": "a calculated one from the Materials Project"}, "ground_state": {"method": "r²SCAN+U", "program": "dft", "energy_above_hull_meV_per_atom": 0, "magnetic_order": "ferrimagnetic"}, "notes_on_the_results": {"notes": ["Every transition is moved up by 0.36 eV, which makes the least direct gap 0.87 eV, as in HSE06. The band gap in HSE06 is 0.79 eV, and without phonons nothing is absorbed between the two.", "The transition across r²SCAN+U's least direct gap, at the zone-boundary point k = (1, 0, 0), is forbidden or nearly so: its Kane energy 2|p|²/m is under 0.01 eV. No transition at that point up to 3.0 eV higher has a mean Kane energy of 1 eV.", "Direct absorption that is under 1 per μm, but can still matter in a thick piece, begins at the least direct gap of 0.87 eV.", "Some polarisation reaches 1 per μm at 1.31 eV, and at 1.51 eV all of them do, a spread of 0.20 eV. The first polarisation lies along b and the last nearly perpendicular to the ab plane, 90° apart.", "Up to 8 eV, the mean ε₂, smoothed, has peaks of 2.3 at 1.6 eV, 6.2 at 4.5 eV and 5.2 at 5.8 eV.", "Light of 589 nm lies above the direct gap, so the index there is the real part of a complex one, which we haven't tested and which can change fast with the wavelength. The mean index rises by 0.3556 from 656 to 486 nm, for an Abbe number of 4.1, which doesn't count, since the crystal absorbs at or near those wavelengths.", "Sunlight (AM1.5G) offers 54.9 mA/cm² above the band gap of 0.79 eV, of which a film 500 nm thick on a mirror, with no reflection at its front, absorbs 31.5 by direct transitions. With only the radiative loss of a perfect absorber with that gap, a film's efficiency would be 14.4%.", "The remaining notes are on the crystal's structure and ground state.", "The crystal's relaxation began in space group R-3m with 14 atoms in the primitive cell, and didn't keep that symmetry."]}, "run_times": {"this_property": ["HSE06 single point with band energies (14 atoms, 48 k-points, bands at 2 k-points, spin-polarised): 36 s on 16 vCPUs (AMD EPYC).", "PBEsol+U single point, 2 runs (14 atoms, 16 k-points, spin-polarised): 7 to 8 s each on 4 vCPUs (AMD EPYC).", "PBEsol+U search for the lowest filling of the orbitals (14 atoms, 16 k-points, spin-polarised, light settings): 33 s on 4 vCPUs (AMD EPYC).", "HSE06 single point with band energies (14 atoms, 48 k-points, bands at 2 k-points, spin-polarised): 3.6 min on 16 vCPUs (Intel Xeon).", "r²SCAN+U single point with independent-particle optics, 2 runs (14 atoms, 294 k-points, spin-polarised): 50 s (1 k-point for the optics, 48 empty bands) and 11 min (66 empty bands) on 16 vCPUs (AMD EPYC).", "Together these used 4.4 vCPU-hours."]}}